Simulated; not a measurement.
{"formula": "SrMg3(P2O7)2", "space_group": "P2_1/c", "property": "band gap under pressure", "method": {"name": "r²SCAN, from cells of slightly less and more volume with the shape and atoms relaxed, at 0 K", "program": "dft", "known_error": "In our tests of r²SCAN on nine mostly stiff crystals without moments, the gap's dE/d ln V was on average 1.0 eV from the measured one and its dE/dP 7 meV per GPa, though a soft crystal's error per GPa can be many times that."}, "notes": ["The remaining notes are on the crystal's structure and ground state.", "The gap in r²SCAN is typically 20 to 30% too narrow, by our tests."], "values": {"gap_slope_with_pressure_meV_per_GPa": 47.4, "gap_slope_with_log_volume_eV": -4.39, "least_direct_gap_slope_with_log_volume_eV": -4.39, "hydrostatic_bulk_modulus_GPa": 92.7}, "structure": {"cell": {"a": 7.48, "b": 7.68, "c": 9.501, "beta": 112.17}, "sites": [["Sr", "2a", 0, 0, 0], ["Mg", "2b", 0.5, 0, 0], ["Mg", "4e", 0.3157, 0.124, 0.4719], ["P", "4e", 0.1046, 0.0586, 0.7015], ["P", "4e", 0.3873, 0.7048, 0.194], ["O", "4e", 0.0981, 0.5203, 0.8074], ["O", "4e", 0.1271, 0.1794, 0.5841], ["O", "4e", 0.1799, 0.6302, 0.1771], ["O", "4e", 0.2337, 0.1174, 0.8641], ["O", "4e", 0.3442, 0.6231, 0.6111], ["O", "4e", 0.4712, 0.5771, 0.1129], ["O", "4e", 0.4964, 0.711, 0.3648]], "relaxed_in": "r²SCAN", "starting_structure": "a guess, made by putting other elements into another crystal's structure, and relaxing or resizing it with learned potentials"}, "ground_state": {"method": "r²SCAN", "program": "dft", "energy_above_hull_meV_per_atom": 0, "band_gap_eV": 6.14, "magnetic_order": "none"}, "notes_on_the_results": {"notes": ["With 2% less and more volume (steps of 0.02 in ln V), and the shape and atoms relaxed, the pressure changes by +1.95 and −1.76 GPa, which is a bulk modulus of 92.7 GPa. Each 1% of volume changes a by 0.36%, b by 0.42% and c by 0.26%, and the angles too.", "The r²SCAN gap changes by +87 meV when squeezed and by −89 meV when stretched, so dE/d ln V is −4.39 eV and dE/dP is 47.4 meV per GPa.", "The gap stays direct, so the least direct gap has nearly the same slope."]}, "run_times": {"this_property": ["r²SCAN relaxation in a fixed cell, 7 runs (44 atoms, 80 k-points): from 33 s (2 steps) to 2.0 min (6 steps) on 16 vCPUs (Intel Xeon), summing to 9.3 min.", "r²SCAN single point with band energies, 3 runs (44 atoms, 3×3×3 k-mesh, bands at 32 k-points): 11 to 17 s each on 16 vCPUs, summing to 42 s.", "Together these used 2.7 vCPU-hours."]}}